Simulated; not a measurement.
{"formula": "CaPbGeO5", "space_group": "C2/c", "property": "orbital make-up of the electronic states", "method": {"name": "r²SCAN, with Löwdin's projections of the states", "program": "our DFT code", "known_error": "In our tests on 61 crystals, our DFT code and VASP agreed within 0.05 eV on a centre and 1 point on a share nine times in ten, but another choice of orbitals often changes a share by 10 to 60% of itself, and typically moves a centre by 0.1 eV, or by 0.3 for an early metal's d and 0.7 for a metal's p."}, "notes": ["Our DFT code projects the states on free atoms' orbitals, made orthogonal by Löwdin's method, and our own script averages over energy, so counts and shares are approximate.", "A shell's centre is the mean energy of the middle 80% of its filled states, over all its element's atoms, and its marks are the means around their 10% and 90% points. Its count includes its share of the bonds, so a formally empty shell has one too.", "What a shell has below the lowest energy that is counted, as in the 2s bands of N, O and F, is left out, so its count can be short.", "Energies are from the valence-band top, and states are counted down to −12 eV, or −17 for Pb 6s and Ge 4s. A shell may have gaps between its marks, so its centre is a mean and needn't be a level. Weight in a distant band can pull a mark far out, and the centre too.", "The shares of the highest filled and the lowest empty state are means over any states that are degenerate with them. Those within 0.3 eV can differ, since a flatter band nearby can outweigh that state.", "The rest of the states lies in shells that aren't named, such as most elements' outer s, or in no orbital, as between the atoms. Most metals' empty p shells aren't projected on, so their neighbours' counts and shares take in part of that weight.", "The empty d shell of Ca is projected on for the shares, and not for the counts.", "The d shell of Ca is wide enough to take in part of the neighbours' states, so its weight in the filled states can be too high.", "These states are calculated without spin–orbit coupling, which would split Pb 6p.", "The remaining notes are on the crystal's structure and ground state.", "The gap in r²SCAN is typically 20 to 30% too narrow, by our tests."], "structure": {"cell": {"a": 6.892, "b": 9.325, "c": 7.376, "beta": 112.95}, "sites": [["Ca", "4e", 0, 0.3401, 0.25], ["Pb", "4a", 0, 0, 0], ["Ge", "4e", 0, 0.6804, 0.25], ["O", "4e", 0, 0.0977, 0.25], ["O", "8f", 0.1241, 0.2127, 0.63], ["O", "8f", 0.168, 0.4401, 0.9258]], "relaxed_in": "r²SCAN", "starting_structure": "a calculated one from the Alexandria database"}, "values": {"filled_shells": {"Pb 6s": {"electrons_per_atom": 0.9, "centre_eV": -6.87, "lower_mark_eV": -8.1, "upper_mark_eV": -4.3}, "Pb 6p": {"electrons_per_atom": 0.9, "centre_eV": -3.32, "lower_mark_eV": -5.3, "upper_mark_eV": -1.6}, "Ge 4s": {"electrons_per_atom": 0.6, "centre_eV": -6.49, "lower_mark_eV": -8.8, "upper_mark_eV": -4.9}, "Ge 4p": {"electrons_per_atom": 1.0, "centre_eV": -3.45, "lower_mark_eV": -4.6, "upper_mark_eV": -2.1}, "O 2p": {"electrons_per_atom": 5.0, "centre_eV": -1.84, "lower_mark_eV": -4.9, "upper_mark_eV": -0.4}}, "shares_within_0.3_eV_of_the_valence_band_top_percent": {"O 2p": 96, "Ca 3d": 1, "the rest": 3}, "shares_within_0.3_eV_of_the_conduction_band_bottom_percent": {"O 2p": 36, "Pb 6s": 28, "Ge 4s": 5, "the rest": 30}, "shares_of_the_highest_filled_state_percent": {"O 2p": 96, "the rest": 3}, "shares_of_the_lowest_empty_state_percent": {"O 2p": 33, "Pb 6s": 27, "Ge 4s": 5, "the rest": 34}}, "ground_state": {"method": "r²SCAN", "program": "our DFT code", "energy_above_hull_meV_per_atom": 3, "magnetic_order": "none"}, "run_times": {"this_property": ["Our DFT code, r²SCAN single point with density of states, 2 runs (16 atoms, 100 k-points, 968-point k-mesh for the density of states): 29 to 49 s each on 16 vCPUs (Intel Xeon).", "Of these, the runs added for the analysis of the shells (methods run: r²SCAN) used 13 vCPU-minutes.", "Of these, the runs added for the analysis of the band edges (methods run: r²SCAN) used 7.7 vCPU-minutes.", "A calculation may also rest on runs that weren't added for it."]}}